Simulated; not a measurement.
{"formula": "SrZn2As2", "space_group": "P-3m1", "property": "point defect", "of": {"defect": "interstitial H"}, "method": {"name": "HSE06 supercell at one k-point, with the atoms held where r²SCAN left them after a search in PBEsol, and corrected for its size", "program": "VASP 6.6.1, with our DFT code for the band gap and the permittivities, our DFT code for the step to the valence-band top, and pydefect 0.10.1 for the correction", "known_error": "Hydrogen's levels were 0.09 eV from measured ones on average in eight semiconductors. Any check of this hybrid's levels against measurement, here or in the notes, used r²SCAN's step from the supercell's highest filled level to the valence-band top. None was repeated with the hybrid's own step, which is used here. That step is calculated in our DFT code, and is taken to be the same in VASP."}, "notes": ["Charges from +1 to −1 were calculated, in a supercell of 50 atoms whose images lie 10.3 Å apart. There, at one mean-value k-point, away from Γ, VASP relaxed ten defect structures with PBEsol, and then, with r²SCAN, the best at each charge that the defect held. A relaxation stops, often at its first step in the second functional, once it is predicted to gain under 4 meV more in the first or 8 meV in the second, and that gain is counted. One that runs out of steps may have up to 50 meV left. The size correction (after Kumagai and Oba) uses a static permittivity of 17 to 20 by axis.", "Only its likeliest places were calculated, so a lower one may have been missed. Only the nearest neighbours are listed, so longer bonds may be left out."], "caution": "The crystal's structure or ground state is in some doubt; see the notes after the results.", "structure": {"cell": {"a": 4.214, "c": 7.271}, "sites": [["Sr", "1a", 0, 0, 0], ["Zn", "2d", "1/3", "2/3", 0.3713], ["As", "2d", "1/3", "2/3", 0.7278]], "relaxed_in": "r²SCAN", "starting_structure": "a calculated one from the Materials Project"}, "values": {"host_band_gap_eV": 1.14, "stable_charges": [1, -1], "transition_levels": [{"charges": "+1/-1", "above_valence_band_eV": 0.45, "below_conduction_band_eV": 0.7}]}, "ground_state": {"method": "r²SCAN", "program": "our DFT code", "energy_above_hull_meV_per_atom": 0, "magnetic_order": "none"}, "notes_on_the_results": {"notes": ["VASP then ran HSE06 on four of the defect's structures and on the perfect cell, with the atoms held. Those are the states that were stable in r²SCAN or might become so, and the hybrid hasn't tested any other charge. The valence-band top is the perfect cell's highest level, moved by HSE06's own step from its k-point to the true top, and the gap of 1.1 eV is HSE06's by our DFT code. The step from the perfect cell's highest filled level to the valence-band top is 0.48 eV, by two HSE06 runs in our DFT code on r²SCAN's structures: the perfect supercell at its one k-point, and the crystal's own cell on a k-mesh. Having only one k-point shifts that level, usually downwards through the exact exchange, and counting the step from it cancels that error.", "As the Fermi level rises through the gap, the defect's charge goes from +1 to −1. (+1/−1) lies 0.45 eV above the valence-band top and 0.70 eV below the conduction-band bottom. It takes more than one electron at once (negative U), and there the charge 0 lies 0.38 eV higher.", "Counting from the valence-band top, the study from r²SCAN's energies, in the same gap, has (+1/−1) at 0.41 eV.", "At a charge of +1, it has 1 As at 1.58 Å. At a charge of −1, it has 1 Zn at 1.80 Å and 3 Sr at 2.32 to 2.38 Å.", "The remaining notes are on the crystal's structure and ground state.", "Learned potentials relaxed some other structures of this formula and put them higher, and DFT didn't calculate them, so one may still be lower.", "At its size, the gap in r²SCAN is typically 20 to 40% too narrow, by our tests, and can be under half the real one."]}, "run_times": {"this_property": ["Our DFT code, r²SCAN single point (5 atoms, 144 k-points): 5 s on 4 vCPUs (Intel Xeon 6975P-C).", "Our DFT code, HSE06 single point with band energies (5 atoms, 196 k-points, bands at 2 k-points): 94 s on 16 vCPUs (AMD EPYC 7R43).", "Our DFT code, r²SCAN single point with band energies (5 atoms, 196 k-points, bands at 4 k-points): 3 s on 4 vCPUs (Intel Xeon 6975P-C).", "Our DFT code, r²SCAN DFPT Γ-point phonons, permittivity and Born charges with their ground state (5 atoms, 375 k-points, further k-points of its own for the field's response): 43 s on 16 vCPUs (AMD EPYC).", "pydefect, finite-size charge corrections, 16 runs: 2 to 4 s each on 4 vCPUs, summing to 50 s.", "Our DFT code, HSE06 single point of the perfect supercell for the step to the valence-band top (50 atoms, 1 k-point): 20 s on 16 vCPUs (Intel Xeon).", "Our DFT code, HSE06 single point with band edges for the step to the valence-band top (5 atoms, 196 k-points): 10 s on 16 vCPUs (Intel Xeon).", "Its runs, timed or not, include those on the perfect crystal, and the semilocal search for the defect's structures."]}}